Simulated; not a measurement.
{"formula": "SnGeP2", "space_group": "Ima2", "property": "plasma frequency and Fermi velocity", "method": {"name": "r²SCAN", "program": "The DFT code and BoltzTraP2 26.3.1", "known_error": "In our tests on 28 metals, its plasma frequencies missed the measured ones by 13% in the median and were mostly too high, most of all in the magnets Fe and FeSn, at 1.7 and 2.6 times the measured."}, "notes": ["BoltzTraP2 interpolated the bands from 4291 irreducible k-points. The sums over the Fermi surface are at 300 K, without spin–orbit coupling. The plasma frequency is Drude's, unscreened. All electrons are taken to have one mean free path λ, which isn't calculated. Correlations that make electrons heavier are left out."], "structure": {"cell": {"a": 5.239, "b": 10.41, "c": 5.922}, "sites": [["Sn", "4b", 0.25, 0.1254, 0], ["Ge", "4b", 0.25, 0.6237, 0.0002], ["P", "4b", 0.25, 0.1182, 0.4361], ["P", "4b", 0.25, 0.6314, 0.4061]], "relaxed_in": "r²SCAN", "starting_structure": "a calculated one from the Alexandria database"}, "values": {"plasma_frequency_eV": 6.94, "rms_fermi_velocity_1e5_m_per_s": 12.6, "resistivity_times_mean_free_path_1e-16_ohm_m2": 13.5, "lowest_plasma_frequency_eV": 2.62, "highest_plasma_frequency_eV": 8.37, "resistivity_times_mean_free_path_along_best_axis_1e-16_ohm_m2": 9.28, "resistivity_times_mean_free_path_along_worst_axis_1e-16_ohm_m2": 74.7}, "ground_state": {"method": "r²SCAN", "program": "dft", "energy_above_hull_meV_per_atom": 99, "magnetic_order": "none"}, "notes_on_the_results": {"notes": ["The plasma frequency is 8.37 eV along a, 8.21 along b and 2.62 along c, with a root mean square of 6.94. On their own k-mesh, these sums have 0.23 states per eV and atom at the Fermi level.", "The resistivity times λ is 9.28 × 10⁻¹⁶ Ω m² along a, 9.85 along b and 74.7 along c, with a harmonic mean of 13.5.", "The remaining notes are on the crystal's structure and ground state.", "The crystal's relaxation began in space group Pna2_1 with 16 atoms in the primitive cell, and ended within 0.03 Å of the higher symmetry of space group Ima2."]}, "run_times": {"this_property": ["r²SCAN single point with band energies (8 atoms, 300 k-points, bands at 102 k-points): 32 s on 4 vCPUs (Intel Xeon).", "r²SCAN single point with band energies, 9 runs (8 atoms, 300 k-points): from 10 s (bands at 320 k-points) to 56 s (bands at 1,586 k-points) on 16 vCPUs, summing to 4.7 min.", "BoltzTraP2, band interpolation and Boltzmann transport, 4 runs (8 atoms, 4 bands): from 7 s (102 irreducible k-points) to 16 s (1,586 irreducible k-points) on 4 vCPUs (AMD EPYC), summing to 38 s.", "BoltzTraP2, band interpolation and Boltzmann transport (8 atoms, 4 bands, 4,291 irreducible k-points): 62 s on 32 vCPUs (Intel Xeon).", "Together these used 1.9 vCPU-hours."]}}